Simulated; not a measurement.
{"formula": "Pd3Al2", "space_group": "I4/mmm", "property": "plasma frequency and Fermi velocity", "method": {"name": "r²SCAN", "program": "The DFT code and BoltzTraP2 26.3.1", "known_error": "In our tests on 28 metals, its plasma frequencies missed the measured ones by 13% in the median and were mostly too high, most of all in the magnets Fe and FeSn, at 1.7 and 2.6 times the measured."}, "notes": ["BoltzTraP2 interpolated the bands from 641 irreducible k-points. The sums over the Fermi surface are at 300 K, without spin–orbit coupling. The plasma frequency is Drude's, unscreened. All electrons are taken to have one mean free path λ, which isn't calculated. Correlations that make electrons heavier are left out."], "structure": {"cell": {"a": 3.049, "c": 15.38}, "sites": [["Pd", "2a", 0, 0, 0], ["Pd", "4e", 0, 0, 0.1886], ["Al", "4e", 0, 0, 0.3977]], "relaxed_in": "r²SCAN", "starting_structure": "a calculated one from the Alexandria database"}, "values": {"plasma_frequency_eV": 6.99, "rms_fermi_velocity_1e5_m_per_s": 9.52, "resistivity_times_mean_free_path_1e-16_ohm_m2": 9.74, "lowest_plasma_frequency_eV": 5.67, "highest_plasma_frequency_eV": 7.56, "resistivity_times_mean_free_path_along_best_axis_1e-16_ohm_m2": 8.18, "resistivity_times_mean_free_path_along_worst_axis_1e-16_ohm_m2": 15.7}, "ground_state": {"method": "r²SCAN", "program": "dft", "energy_above_hull_meV_per_atom": 18, "magnetic_order": "none"}, "notes_on_the_results": {"notes": ["The plasma frequency is 7.56 eV in the ab plane and 5.67 along c, with a root mean square of 6.99.", "The resistivity times λ is 8.18 × 10⁻¹⁶ Ω m² in the ab plane and 15.7 along c, with a harmonic mean of 9.74."]}, "run_times": {"this_property": ["r²SCAN single point with band energies, 4 runs (5 atoms, 675 k-points): from 8 s (bands at 108 k-points) to 13 s (bands at 320 k-points) on 4 vCPUs (AMD EPYC), summing to 45 s.", "r²SCAN single point with band energies (5 atoms, 675 k-points, bands at 641 k-points): 7 s on 16 vCPUs (AMD EPYC).", "BoltzTraP2, band interpolation and Boltzmann transport, 3 runs (5 atoms, 4 bands): from 8 s (108 irreducible k-points) to 10 s (641 irreducible k-points) on 4 vCPUs (AMD EPYC), summing to 26 s.", "Together these used 6.6 vCPU-minutes."]}}